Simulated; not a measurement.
{"formula": "AgTaO3", "space_group": "R3c", "property": "an insulator's gap by self-consistent GW, the same whatever the starting functional", "method": {"name": "QSGW, starting from the crystal as relaxed in r²SCAN", "program": "VASP 6.6.1; our DFT code", "as_run": ["QSGW, by VASP on top of our DFT code's G₀W₀, on the structure that r²SCAN relaxed in our DFT code, without spin–orbit coupling or phonons. Starting from HSE06, the levels and orbitals are iterated in both G and the screening."], "by_quantity": ["band gap, least direct gap: QSGW"], "in_general": "Quasiparticle self-consistent GW iterates the levels and orbitals until they reproduce themselves, so it doesn't depend on the starting functional. Its screening lacks the attraction between electrons and holes and is too weak, so its gaps were 0.55 eV wider than measured ones on average over 154 crystals (Großmann and colleagues, 2025). Spin–orbit coupling and phonons, which both narrow gaps, are left out. Our DFT code calculates the first step and VASP the further cycles. Our own scripts extrapolate the first step in plane waves and k-points, add the cycles' change, corrected for their coarse mesh, and interpolate onto denser bands."}, "notes": ["QSGW, by VASP on top of our DFT code's G₀W₀, on the structure that r²SCAN relaxed in our DFT code, without spin–orbit coupling or phonons. Starting from HSE06, the levels and orbitals are iterated in both G and the screening."], "values": {"band_gap_by_QSGW_in_eV": 4.58, "least_direct_gap_by_QSGW_in_eV": 4.62}, "structure": {"cell": {"a": 5.522, "c": 13.766}, "sites": [["Ag", "6a", 0, 0, 0], ["Ta", "6a", 0, 0, 0.2511], ["O", "18b", -0.0006, 0.4417, 0.4982]], "relaxed_in": "r²SCAN", "starting_structure": "a measured one from the Crystallography Open Database"}, "notes_on_the_results": {"notes": ["Band gap by QSGW: 4.58 eV, indirect, from a point near k = (0.5, 0, 0) to the zone-boundary point k = (0, 0.5, 1). The least direct gap is 4.62 eV, at the zone-boundary point k = (0, 0.5, 1). Other k-points, in another valley or along a flat band, lie so near an edge in energy that whether the gap is direct is too close to tell. Taken at face value, the valence band is 0.05 eV lower at the zone-boundary point k = (0, 0.5, 1) than at a point near k = (0.5, 0, 0), and the conduction band is 0.04 eV higher at a point near k = (0, 0.33, 0.67) than at the zone-boundary point k = (0, 0.5, 1). Here k is in the reciprocal axes of the conventional cell.", "Between the two edge states HSE06 gives a gap of 3.45 eV, one step of GW from it gives 3.97 and QSGW gives 4.58.", "Spin–orbit coupling narrows r²SCAN's gap by 0.06 eV, which isn't included."], "on_the_method": {"caveats": ["The numerical error is about ±0.15 eV, its largest part from interpolating between the mesh's k-points."], "uncertainty_of_the_calculation": {"band gap": "0.15 eV"}}}, "run_times": {"this_calculation": ["Our DFT code, G₀W₀@HSE06 quasiparticle energies with their ground state (10 atoms, 16 k-points, 325 bands, 100 eV screening cutoff): 19 s on 4 vCPUs (AMD EPYC).", "Our DFT code, G₀W₀@HSE06 quasiparticle energies with their ground state (10 atoms, 4×4×4 k-mesh, 325 bands, 100 eV screening cutoff): 38 s on 16 vCPUs (Intel Xeon).", "Our DFT code, G₀W₀@r²SCAN quasiparticle energies with their ground state, 4 runs (10 atoms, 4 k-points): from 4 s (325 bands, 100 eV screening cutoff) to 17 s (1,218 bands, 260 eV screening cutoff) on 4 vCPUs (AMD EPYC), summing to 37 s.", "Our DFT code, r²SCAN single point with band energies, 2 runs (10 atoms, 4×4×4 k-mesh): 4 s (bands at 7 k-points) and 6 s (bands at 2 k-points) on 4 vCPUs (AMD EPYC).", "Our DFT code, r²SCAN+SOC single point with band energies (10 atoms, 4×4×4 k-mesh, with a search for the band edges over many further k-points): 14 s on 16 vCPUs (AMD EPYC)."]}}